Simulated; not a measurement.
{"formula": "Zr3FeB7", "space_group": "Cmcm", "property": "orbital make-up of the electronic states", "method": {"name": "r²SCAN, with Löwdin's projections of the states", "program": "our DFT code", "known_error": "In our tests on 61 crystals, our DFT code and VASP agreed within 0.05 eV on a centre and 1 point on a share nine times in ten, but another choice of orbitals often changes a share by 10 to 60% of itself, and typically moves a centre by 0.1 eV, or by 0.3 for an early metal's d and 0.7 for a metal's p."}, "notes": ["Our DFT code projects the states on free atoms' orbitals, made orthogonal by Löwdin's method, and our own script averages over energy, so counts and shares are approximate.", "A shell's centre is the mean energy of the middle 80% of its filled states, over all its element's atoms, and its marks are the means around their 10% and 90% points. Its count includes its share of the bonds, so a formally empty shell has one too.", "Energies are from the Fermi level, and states are counted down to −12 eV, or −17 for Zr 4d and B 2p. A shell may have gaps between its marks, so its centre is a mean and needn't be a level. Weight in a distant band can pull a mark far out, and the centre too.", "Densities of states are of both spins, and are converged to about 5%, except beside narrow peaks and in dips. Those at the Fermi level are averaged over about 0.1 eV, so beside a steep edge they take in its tail.", "The rest of the states lies in shells that aren't named, such as most elements' outer s, or in no orbital, as between the atoms. Most metals' empty p shells aren't projected on, so their neighbours' counts and shares take in part of that weight.", "The remaining notes are on the crystal's structure and ground state.", "r²SCAN puts the magnetic metals Cr, Fe and Co too low in energy beside many of their compounds, so one that has been made can seem unstable, most of all where that element is among its competing phases.", "r²SCAN can give a metal moments that are too large, or that the real one lacks, and can choose the wrong order."], "values": {"filled_shells": {"Zr 4d": {"electrons_per_atom": 3.0, "centre_eV": -3.44, "lower_mark_eV": -8.6, "upper_mark_eV": -0.8}, "Fe 3d": {"electrons_per_atom": 6.7, "centre_eV": -2.63, "lower_mark_eV": -5.4, "upper_mark_eV": -0.7}, "B 2p": {"electrons_per_atom": 2.5, "centre_eV": -4.89, "lower_mark_eV": -9.6, "upper_mark_eV": -2.2}}, "states_at_the_fermi_level_per_eV_per_atom": 0.27, "mean_states_per_eV_per_atom_in_ranges_from_the_fermi_level": {"−1.5 to 0 eV": 0.29, "−0.3 to 0 eV": 0.24, "0 to 0.3 eV": 0.26, "0 to 1.5 eV": 0.27}, "shares_at_the_fermi_level_percent": {"Zr 4d": 43, "Fe 3d": 33, "B 2p": 21, "the rest": 3}, "states_at_the_fermi_level_per_eV_per_atom_of_its_element": {"Zr 4d": 0.43, "Fe 3d": 1.0, "B 2p": 0.089}}, "structure": {"cell": {"a": 3.289, "b": 14.863, "c": 8.997}, "sites": [["Zr", "4c", 0, 0.2459, 0.25], ["Zr", "8f", 0, 0.1058, 0.5551], ["Fe", "4c", 0, 0.049, 0.25], ["B", "4c", 0, 0.4456, 0.25], ["B", "8f", 0, 0.2736, 0.5329], ["B", "8f", 0, 0.3688, 0.6519], ["B", "8f", 0, 0.4827, 0.5936]], "relaxed_in": "r²SCAN", "starting_structure": "a calculated one from the Alexandria database"}, "ground_state": {"method": "r²SCAN", "program": "our DFT code", "energy_above_hull_meV_per_atom": 74, "magnetic_order": "antiferromagnetic"}, "notes_on_the_results": {"notes": ["Within 1.5 eV of the Fermi level the density of states, per eV and atom and averaged over about 0.1 eV, is highest (0.42) at −1.35 eV. Within 1.5 eV of the Fermi level it is lowest (0.22) at −0.15 eV."]}, "run_times": {"this_property": ["Our DFT code, r²SCAN single point with density of states (44 atoms, 120 k-points, 720-point k-mesh for the density of states, spin-polarised): 4.9 min on 16 vCPUs (Intel Xeon)."]}}